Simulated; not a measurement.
{"formula": "LiBr", "space_group": "Fm-3m", "property": "the electronic and static permittivities, Born charges and optical vibrations at Γ", "method": {"name": "the dielectric response, starting from the crystal as relaxed in LDA", "program": "our DFT code", "run_in": "LDA", "as_run": ["Our DFT code calculated the response to a field and the vibrations at Γ by perturbation theory in LDA, for the relaxed crystal."], "by_quantity": ["birefringence: LDA, of the electrons alone, at long wavelengths; in size", "refractive index: LDA, of the electrons alone, at long wavelengths"], "in_general": "Perturbation theory gives the electronic permittivity and, except in most magnets, the Born charges. Where it can't take the ground state's functional, another stands in. Harmonic vibrations give the ions' part. Against measurements, r²SCAN's electronic permittivity was typically 5% off (HSE06's 2%), at worst 31% high or 66% low, and the top frequency 3%. Across 120 crystals, r²SCAN's static permittivity was typically 4% off below 20, and 21% above. Our DFT code gives the electrons' response and force constants. A repeat uses VASP. Our own scripts take slopes where runs give only forces or Berry phases, impose symmetry and sum rules, find the modes, and apply Gonze and Lee's formulas."}, "notes": ["Our DFT code calculated the response to a field and the vibrations at Γ by perturbation theory in LDA, for the relaxed crystal."], "values": {"electronic_permittivity": 3.69, "static_permittivity": 11.6, "refractive_index": 1.921, "birefringence": 0, "lowest_optical_vibration_at_Γ_in_cm⁻¹": 196, "highest_vibration_at_Γ_without_the_longitudinal_shift_in_cm⁻¹": 196, "highest_vibration_at_Γ_with_the_longitudinal_shift_in_cm⁻¹": 347}, "structure": {"cell": {"a": 5.311}, "sites": [["Li", "4a", 0, 0, 0], ["Br", "4b", 0.5, 0.5, 0.5]], "relaxed_in": "LDA", "starting_structure": "a measured one from the Crystallography Open Database"}, "notes_on_the_results": {"notes": ["Electronic permittivity ε∞, with the ions held: 3.69. Well below the gap and above the vibrations, the mean gives a refractive index of 1.921.", "Born charges in e, as means over directions: Li +1.21, Br −1.21.", "Static permittivity, with the ions free and the cell held: 11.6. The ions' part comes from the vibration at 196 cm⁻¹, whose kinetic energy is 92% Li.", "Optical vibrations at Γ, without the longitudinal shift, in cm⁻¹: 196* (×3). Those marked * are infrared-active. With the field that a long polar wave brings, the highest frequency in any direction is 347 cm⁻¹."]}, "run_times": {"this_calculation": ["Our DFT code, LDA DFPT Γ-point phonons, permittivity and Born charges with their ground state (2 atoms, 6×6×6 k-mesh, 6×6×6 k-mesh for the field's response in a reduced basis): 4 s on 4 vCPUs (Intel Xeon)."]}}